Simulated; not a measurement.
{"formula": "ThTl3", "space_group": "Pm-3m", "property": "plasma frequency and Fermi velocity", "method": {"name": "r²SCAN", "program": "The DFT code and BoltzTraP2 26.3.1", "known_error": "In our tests on 28 metals, its plasma frequencies missed the measured ones by 13% in the median and were mostly too high, most of all in the magnets Fe and FeSn, at 1.7 and 2.6 times the measured."}, "notes": ["BoltzTraP2 interpolated the bands from 182 irreducible k-points. The sums over the Fermi surface are at 300 K, without spin–orbit coupling. The plasma frequency is Drude's, unscreened. All electrons are taken to have one mean free path λ, which isn't calculated. Correlations that make electrons heavier are left out."], "structure": {"cell": {"a": 4.805}, "sites": [["Th", "1a", 0, 0, 0], ["Tl", "3c", 0, 0.5, 0.5]], "relaxed_in": "r²SCAN", "starting_structure": "a calculated one from the Materials Project"}, "values": {"plasma_frequency_eV": 6.55, "rms_fermi_velocity_1e5_m_per_s": 8.84, "resistivity_times_mean_free_path_1e-16_ohm_m2": 11.0}, "ground_state": {"method": "r²SCAN", "program": "dft", "energy_above_hull_meV_per_atom": 0, "magnetic_order": "none"}, "notes_on_the_results": {"notes": ["On their own k-mesh, these sums have 0.58 states per eV and atom at the Fermi level."]}, "run_times": {"this_property": ["r²SCAN single point with band energies, 5 runs (4 atoms, 500 k-points): from 5 s (bands at 40 k-points) to 16 s (bands at 320 k-points) on 4 vCPUs (AMD EPYC), summing to 54 s.", "BoltzTraP2, band interpolation and Boltzmann transport, 3 runs (4 atoms, 3 bands): from 7 s (85 irreducible k-points) to 9 s (182 irreducible k-points) on 4 vCPUs (AMD EPYC), summing to 25 s.", "Together these used 5.3 vCPU-minutes."]}}